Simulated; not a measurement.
{"formula": "Ba2Cu(AsO4)2", "space_group": "C2/m", "property": "effective masses", "method": {"name": "r²SCAN without spin–orbit coupling or phonons, as the bare bands' conductivity masses, averaged over each edge's carriers at 300 K", "program": "The DFT code and BoltzTraP2 26.3.1", "known_error": "We have no test on magnets or on bands as narrow as its electrons' and holes', whose masses depend strongly on the functional, and whose real carriers often hop as small polarons."}, "notes": ["A carrier's mass is the harmonic mean over directions.", "The distance to the next band is the least at one k-point, among the states within 0.1 eV of the edge.", "The masses are averaged over magnetic domains.", "The moments are held in their order, which a real crystal may have lost at 300 K. Another order, even of nearly the same energy, can halve or double a heavy mass.", "Values are capped at 50 mₑ. A heavier mass is only rough, and the interpolation's noise can make it far too light.", "The remaining notes are on the crystal's structure and ground state.", "r²SCAN can choose the wrong magnetic order, or give one to a crystal that really has none."], "caution": "Some of these results are doubtful; see the notes after them.", "values": {"electron_mass_mₑ": 11, "electron_masses_by_direction_mₑ": {"along b": 4.5, "at 2° from a": 18, "at 2° from the normal to the ab plane": "over 50"}, "electron_density_of_states_mass_mₑ": 10, "effective_density_of_conduction_states_at_300_K_per_cm3": 8.4e+20, "distance_to_the_next_conduction_band_of_its_spin_eV": 1.72, "hole_mass_mₑ": 17, "hole_masses_by_direction_mₑ": {"at 3° from a": 9.5, "along b": 20, "at 3° from the normal to the ab plane": 41}, "hole_density_of_states_mass_mₑ": 11, "effective_density_of_valence_states_at_300_K_per_cm3": 9.1e+20, "distance_to_the_next_valence_band_of_its_spin_eV": 0.51}, "structure": {"cell": {"a": 12.417, "b": 5.323, "c": 7.095, "beta": 106.93}, "sites": [["Ba", "4i", 0.3266, 0, 0.283], ["Cu", "2a", 0, 0, 0], ["As", "4i", 0.3667, 0, 0.7978], ["O", "4i", 0.2337, 0, 0.6473], ["O", "4i", 0.4567, 0, 0.6641], ["O", "8j", 0.1212, 0.2443, 0.0507]], "relaxed_in": "r²SCAN", "starting_structure": "a calculated one, made by putting other elements into a structure from the Materials Project or the Crystallography Open Database and relaxing it with the learned potential PET-OMat"}, "ground_state": {"method": "r²SCAN", "program": "dft", "energy_above_hull_meV_per_atom": 5, "magnetic_order": "antiferromagnetic"}, "notes_on_the_results": {"notes": ["Electrons: 4.49 mₑ along b, 18.3 at 2° from a and 340 at 2° from the normal to the ab plane, with a harmonic mean of 10.7. Their density-of-states mass, with all bands and valleys, is 10.4 mₑ. At the edge's own wavevector, the next band of its spin lies 2.91 eV higher. Among the states within 0.1 eV of the edge, that vertical distance falls to about 1.72 eV.", "The gap of these bands, 1.88 eV, is well under HSE06's, 4.19, but HSE06 can overstate the gaps of such compounds, so either may be the nearer.", "The magnetic cell is twice as large as the crystal's primitive cell. That folds the bands, so the next band can be the same one, brought from another wavevector.", "The remaining notes are on the crystal's structure and ground state.", "Without a U, the gap in r²SCAN of a compound with moments on an open d shell can be several times too narrow."]}, "run_times": {"this_property": ["r²SCAN single point with band energies, 5 runs (26 atoms, 96 k-points, spin-polarised): from 37 s (bands at 1 k-point) to 2.6 min (bands at 320 k-points) on 16 vCPUs (AMD EPYC), summing to 8.9 min.", "BoltzTraP2, band interpolation and Boltzmann transport (26 atoms, 4 bands, 315 irreducible k-points): 3 s on 4 vCPUs (AMD EPYC).", "Together these used 2.4 vCPU-hours."]}}